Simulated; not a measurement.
{"material": "amorphous SiO₂/largely crystalline HfO₂ with an oxide layer of 50% Ta and 50% Y, at 3.6×10¹⁴ cations/cm²", "family": "thinner and thicker dipole layers between amorphous silica and largely crystalline hafnia", "design": {"dopant": "Y", "codopant": "Ta", "share": 50, "cations": 4}, "added_cations_1e14_per_cm2": {"Ta": 1.81, "Y": 1.81}, "method": "Learned potentials made this structure. NEP89 quenched the two films, and PET-MAD relaxed them, and then, with every mass set to 25 u, melted the middle of the stack at 5000 K, held it at 3200 K for 4.5 ps, cooled it to 1400 K in 9 ps and then to 100 K, and relaxed it. r²SCAN at 500 eV (PAW, Γ point, dipole correction) then relaxed it for up to 12 steps, towards 0.12 eV/Å. Atoms tagged 0 stayed where the potentials put them, and those tagged 2 moved as one body. The undoped stacks' and crystalline oxides' values were calculated beforehand in the DFT code, with the same PAW files. A threshold shift is the vacuum step of a blank, which is the same stack with a layer of HfO₂, less this stack's. The blank's layer has as many cations as this one. What HSE06 adds to the blank is taken from a blank with eight. No cell was tested for whether bonds still join the silica to the hafnia.", "check_against_measurements": "At this dose the method failed its check. With La, Al and Y, mean shifts from the blank were 0.165 V off, where predicting no shift gives 0.166, though the three came out in the measured order. From the stack with no layer, which wasn't the check's zero, they were 0.05 V off. The measured values were interpolated or scaled from other doses, and the other elements and quantities are unchecked at this one. Measured with Ta alone, in other stacks: about +0.1 V from a cap of unknown dose (Sato et al., VLSI Symposium 2008). Measured with Y alone, in other stacks: −0.14 V for 0.1 nm of its oxide, and −0.22 V for 0.7 nm (Zheng et al., IEEE Transactions on Electron Devices, 2022).", "limits": "There is no silicon channel, gate metal or fixed charge, and the layer was put at the interface by hand. The potentials have no explicit long-range electrostatics. PET-MAD's energies favour large dipoles more than r²SCAN's do, so it probably exaggerates differences between layers. The slab's free faces can set its gap. The melt's height is fixed by an assumed volume for each oxide, which the added thickness mostly repeats.", "note": "This is one small glass. Its step scatters from glass to glass by 0.6 to 1.2 V, depending on the layer, so only the mean of many is a prediction. A state's shares are as the DFT code divides it among the atoms, and another division would give other shares.", "zero_of_the_shifts": "The blank only adds HfO₂ to HfO₂, which should shift nothing, yet its vacuum step lies 0.21 ± 0.05 V from that of the stack with no layer, for an unknown cause. So the zero of these shifts is unsure by about that much, and those from the blank were mostly more negative than the measured ones. This layer's mean shift is negative from the blank and positive from the stack with no layer, so the calculation doesn't show which way it moves a threshold.", "threshold_shift_of_all_cells_V": {"mean": -0.13, "standard_error": 0.082, "cells": 127, "mean_from_the_stack_with_no_layer": 0.084}, "r2SCAN": {"vacuum_step_hafnia_less_silica_eV": -1.737, "slab_gap_eV": 2.659, "highest_filled_state_shares": {"O": 0.93, "Si": 0.07, "Hf": 0.0, "Y": 0.0, "Ta": 0.0}, "lowest_empty_state_shares": {"O": 0.38, "Si": 0.0, "Hf": 0.17, "Y": 0.04, "Ta": 0.41}, "threshold_shift_V": -0.145, "largest_force_left_eV_per_angstrom": 0.11, "dopants": {"Ta": {"effective_coordination_number": 4.82, "oxygen_bond_angstrom": 1.934, "share_of_its_oxygens_on_Si": 0.09, "share_of_its_oxygens_on_Hf": 0.91}, "Y": {"effective_coordination_number": 4.34, "oxygen_bond_angstrom": 2.249, "share_of_its_oxygens_on_Si": 0.3, "share_of_its_oxygens_on_Hf": 0.7}}, "Si_O_Si_bridges": 44, "oxygens_on_one_Si": 8, "O_O_bonds": 0}, "structure_from_the_learned_potentials": {"cell_angstrom": [10.5, 10.5, 28.0], "elements": "O O Si O O O O Si O O O Si O O O Si O Si Si O O O O O O O Si O Si Si O O O Si O O Si O Si O Si O O O O Si O O Si O Si O O O O Si O O Si O O Si Si O O Si Si O Si Si O O O Hf O Hf O Hf Hf Hf Hf Hf O O O O O Hf O O O O O O O Hf O Hf O Hf O Hf O O Hf O Hf O Hf O O O Hf O O O O Hf O O O O O Hf O Hf Hf O O O Hf O Hf O O O O Hf O Hf O O O O Y O O O O Y O Ta O Ta O O", "tags": "011101100111100111110100110110010101000001100110000011000111101100001101111222121222221211121211222122211122121111222122121211211211111122222121111111111111", "positions_angstrom": [[8.967, 6.445, 8.245], [7.734, 1.903, 12.404], [2.566, 5.041, 12.766], [5.285, 6.517, 9.951], [9.405, 0.626, 8.131], [8.342, 8.844, 12.896], [9.406, 4.88, 10.442], [9.169, 3.607, 6.376], [5.308, 5.463, 5.417], [4.927, 3.413, 8.46], [6.725, 1.91, 9.962], [7.167, 8.674, 11.752], [1.244, 9.065, 11.868], [7.286, 8.563, 8.009], [1.901, 3.538, 7.658], [8.427, 2.887, 13.459], [8.731, 0.279, 10.626], [2.054, 4.354, 9.042], [9.736, 10.348, 9.455], [2.886, 9.545, 9.856], [4.008, 9.13, 7.498], [3.373, 5.173, 9.41], [6.119, 5.39, 7.85], [0.86, 5.498, 8.918], [1.041, 1.877, 15.728], [6.494, 10.174, 11.538], [3.455, 10.267, 8.493], [4.864, 4.505, 14.28], [1.787, 10.203, 10.856], [6.698, 5.622, 6.298], [3.082, 10.198, 5.336], [9.618, 6.555, 12.481], [2.336, 0.606, 7.669], [7.368, 0.996, 11.091], [7.866, 4.524, 5.951], [1.195, 5.264, 11.928], [9.377, 0.523, 6.504], [7.292, 7.122, 5.942], [1.704, 3.716, 6.055], [3.676, 7.601, 5.202], [1.979, 0.696, 6.074], [8.698, 1.972, 14.806], [5.698, 7.882, 12.129], [3.804, 6.419, 7.382], [4.608, 0.813, 9.016], [2.905, 2.522, 11.326], [4.454, 2.54, 10.942], [8.884, 2.026, 6.052], [8.414, 7.812, 8.919], [9.402, 3.874, 7.961], [4.685, 5.792, 8.573], [0.396, 0.261, 5.927], [1.92, 3.186, 10.21], [3.708, 6.083, 12.163], [2.661, 4.949, 5.492], [9.754, 5.168, 8.866], [0.123, 4.007, 5.694], [9.585, 3.834, 12.843], [6.277, 5.055, 13.887], [6.282, 5.392, 12.286], [7.74, 7.864, 10.447], [7.172, 8.71, 6.375], [10.066, 5.127, 11.907], [2.481, 0.958, 11.653], [8.358, 9.813, 6.006], [4.127, 9.036, 5.881], [3.829, 6.07, 5.799], [2.122, 2.226, 5.499], [5.209, 6.386, 11.544], [5.177, 2.268, 9.471], [5.762, 9.239, 5.709], [9.726, 8.759, 9.138], [0.166, 9.77, 19.126], [8.404, 10.32, 15.23], [8.871, 4.565, 16.688], [3.822, 9.427, 21.263], [0.321, 5.546, 22.743], [2.069, 1.59, 22.366], [2.036, 10.318, 18.67], [7.318, 4.183, 21.273], [5.453, 8.384, 18.711], [2.071, 6.842, 22.371], [9.06, 5.593, 20.791], [7.322, 7.991, 22.798], [9.058, 0.342, 20.78], [0.32, 7.988, 22.794], [5.181, 9.183, 16.938], [0.32, 4.18, 21.268], [1.827, 1.728, 18.368], [3.807, 9.521, 19.176], [7.267, 4.483, 19.065], [5.573, 8.312, 20.982], [9.123, 2.208, 18.002], [2.069, 5.592, 20.788], [1.747, 4.336, 16.942], [8.857, 0.118, 18.466], [7.318, 2.738, 22.796], [7.32, 9.429, 21.263], [9.067, 3.066, 20.979], [8.757, 6.594, 15.934], [9.069, 8.312, 20.979], [0.319, 9.428, 21.265], [7.314, 0.296, 22.738], [9.709, 10.224, 16.692], [7.65, 2.817, 16.554], [1.673, 7.108, 17.434], [9.066, 1.592, 22.366], [5.568, 3.066, 20.982], [0.581, 2.849, 17.465], [5.571, 5.595, 20.79], [5.834, 3.587, 16.894], [4.163, 6.83, 18.97], [10.389, 8.262, 13.194], [2.82, 3.428, 12.695], [3.822, 0.293, 22.736], [2.072, 3.063, 20.977], [0.32, 2.736, 22.789], [9.061, 5.264, 18.716], [5.567, 0.343, 20.778], [3.82, 7.987, 22.794], [10.421, 7.063, 15.005], [2.07, 8.313, 20.979], [7.319, 9.422, 19.075], [5.572, 6.842, 22.376], [1.818, 8.544, 14.314], [2.194, 6.964, 15.562], [5.568, 1.589, 22.366], [2.081, 9.841, 16.732], [3.822, 4.215, 19.115], [0.312, 0.295, 22.736], [5.41, 5.186, 18.321], [7.871, 8.431, 15.769], [2.417, 5.638, 18.525], [7.391, 0.812, 16.73], [2.292, 5.333, 14.352], [0.364, 4.426, 19.057], [7.317, 5.546, 22.753], [9.069, 6.843, 22.375], [3.817, 2.735, 22.796], [3.82, 4.179, 21.27], [2.067, 0.34, 20.783], [5.906, 9.464, 14.393], [3.82, 5.545, 22.745], [6.316, 6.901, 17.46], [3.616, 3.78, 15.757], [10.23, 10.129, 14.184], [9.179, 6.944, 17.806], [4.129, 7.578, 14.891], [0.652, 0.356, 9.964], [3.905, 9.192, 13.377], [3.859, 5.592, 16.825], [5.849, 8.063, 15.63], [7.369, 3.871, 14.247], [1.41, 0.102, 15.186], [6.857, 6.301, 14.814], [2.986, 0.43, 14.302]]}, "structure_after_r2SCAN": {"cell_angstrom": [10.5, 10.5, 28.0], "elements": "O O Si O O O O Si O O O Si O O O Si O Si Si O O O O O O O Si O Si Si O O O Si O O Si O Si O Si O O O O Si O O Si O Si O O O O Si O O Si O O Si Si O O Si Si O Si Si O O O Hf O Hf O Hf Hf Hf Hf Hf O O O O O Hf O O O O O O O Hf O Hf O Hf O Hf O O Hf O Hf O Hf O O O Hf O O O O Hf O O O O O Hf O Hf Hf O O O Hf O Hf O O O O Hf O Hf O O O O Y O O O O Y O Ta O Ta O O", "tags": "011101100111100111110100110110010101000001100110000011000111101100001101111222121222221211121211222122211122121111222122121211211211111122222121111111111111", "positions_angstrom": [[8.967, 6.445, 8.245], [7.719, 1.909, 12.357], [2.501, 5.13, 12.662], [5.264, 6.602, 9.903], [9.405, 0.626, 8.131], [8.286, 8.928, 12.864], [9.35, 4.91, 10.427], [9.169, 3.607, 6.376], [5.308, 5.463, 5.417], [4.862, 3.452, 8.511], [6.709, 1.949, 9.924], [7.134, 8.719, 11.707], [1.105, 9.069, 11.72], [7.286, 8.563, 8.009], [1.901, 3.538, 7.658], [8.347, 2.941, 13.408], [8.692, 0.26, 10.598], [2.06, 4.363, 9.035], [9.734, 10.348, 9.448], [2.88, 9.569, 9.858], [4.008, 9.13, 7.498], [3.361, 5.203, 9.423], [6.119, 5.39, 7.85], [0.86, 5.498, 8.918], [0.974, 2.004, 15.479], [6.432, 10.221, 11.497], [3.455, 10.267, 8.493], [4.718, 4.641, 14.176], [1.75, 10.226, 10.814], [6.698, 5.622, 6.298], [3.082, 10.198, 5.336], [9.532, 6.615, 12.481], [2.336, 0.606, 7.669], [7.346, 1.019, 11.038], [7.866, 4.524, 5.951], [1.117, 5.307, 11.839], [9.377, 0.523, 6.504], [7.292, 7.122, 5.942], [1.704, 3.716, 6.055], [3.676, 7.601, 5.202], [1.979, 0.696, 6.074], [8.646, 2.05, 14.748], [5.666, 7.95, 12.088], [3.804, 6.419, 7.382], [4.608, 0.813, 9.016], [2.876, 2.536, 11.333], [4.438, 2.489, 10.984], [8.884, 2.026, 6.052], [8.414, 7.812, 8.919], [9.402, 3.874, 7.961], [4.685, 5.792, 8.573], [0.396, 0.261, 5.927], [1.921, 3.184, 10.194], [3.644, 6.145, 12.055], [2.661, 4.949, 5.492], [9.754, 5.168, 8.866], [0.123, 4.007, 5.694], [9.488, 3.937, 12.853], [6.164, 5.108, 13.811], [6.222, 5.452, 12.214], [7.726, 7.887, 10.437], [7.172, 8.71, 6.375], [9.991, 5.201, 11.886], [2.437, 0.959, 11.672], [8.358, 9.813, 6.006], [4.127, 9.036, 5.881], [3.829, 6.07, 5.799], [2.122, 2.226, 5.499], [5.154, 6.462, 11.491], [5.144, 2.281, 9.477], [5.762, 9.239, 5.709], [9.733, 8.757, 9.142], [-0.137, 9.82, 18.953], [8.225, 10.384, 15.01], [8.762, 4.585, 16.489], [3.522, 9.521, 21.067], [0.02, 5.64, 22.547], [1.769, 1.684, 22.17], [1.694, 10.425, 18.502], [7.017, 4.277, 21.077], [5.134, 8.517, 18.534], [1.77, 6.937, 22.175], [8.76, 5.687, 20.595], [7.022, 8.085, 22.602], [8.757, 0.436, 20.584], [0.019, 8.082, 22.598], [4.981, 9.291, 16.738], [0.019, 4.274, 21.072], [1.366, 1.812, 18.194], [3.491, 9.63, 18.978], [6.97, 4.574, 18.862], [5.272, 8.406, 20.786], [8.814, 2.311, 17.844], [1.768, 5.686, 20.592], [1.526, 4.401, 16.777], [8.564, 0.224, 18.269], [7.017, 2.832, 22.599], [7.019, 9.523, 21.067], [8.766, 3.16, 20.783], [8.766, 6.638, 15.719], [8.768, 8.407, 20.783], [0.018, 9.522, 21.068], [7.014, 0.39, 22.541], [9.457, 10.345, 16.555], [7.38, 2.877, 16.381], [1.532, 7.243, 17.241], [8.765, 1.686, 22.169], [5.268, 3.16, 20.786], [0.256, 2.954, 17.149], [5.271, 5.689, 20.593], [5.562, 3.683, 16.709], [3.9, 6.924, 18.772], [10.36, 8.357, 13.117], [2.751, 3.499, 12.668], [3.521, 0.387, 22.54], [1.771, 3.157, 20.78], [0.02, 2.83, 22.592], [8.79, 5.303, 18.518], [5.266, 0.437, 20.582], [3.52, 8.081, 22.597], [10.462, 7.206, 14.9], [1.77, 8.407, 20.783], [7.025, 9.513, 18.89], [5.271, 6.936, 22.18], [1.862, 8.747, 14.147], [2.22, 7.13, 15.419], [5.267, 1.683, 22.17], [1.892, 9.978, 16.566], [3.55, 4.32, 18.912], [0.011, 0.389, 22.54], [5.129, 5.284, 18.113], [7.845, 8.444, 15.644], [2.123, 5.716, 18.33], [7.126, 0.901, 16.499], [2.188, 5.488, 14.222], [0.092, 4.497, 18.859], [7.016, 5.64, 22.557], [8.768, 6.937, 22.179], [3.516, 2.829, 22.599], [3.52, 4.273, 21.074], [1.766, 0.434, 20.587], [6.042, 9.663, 14.366], [3.519, 5.639, 22.549], [6.072, 7.034, 17.306], [3.378, 3.84, 15.548], [10.17, 10.216, 14.072], [9.027, 6.962, 17.61], [4.19, 7.725, 14.667], [0.636, 0.425, 9.933], [4.088, 9.503, 13.294], [3.616, 5.721, 16.598], [5.837, 8.142, 15.561], [7.174, 3.838, 14.153], [1.406, 0.223, 14.969], [6.816, 6.321, 14.724], [3.076, 0.633, 14.271]]}, "run_times": ["melt and quench of 2 cells with the learned potential PET-MAD, 64 runs (156 atoms): 2,221 to 5,518 s each on 4 vCPUs (AMD EPYC, Intel Xeon).", "r²SCAN relaxation, 127 runs (156 atoms): 96 to 543 s each on 16 vCPUs (AMD EPYC, Intel Xeon).", "HSE06 single point, 4 runs (156 atoms): 345 to 803 s each on 16 vCPUs (AMD EPYC, Intel Xeon)."]}